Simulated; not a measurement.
{"formula": "Mn2Pd3Pt2", "space_group": "C2/m", "property": "orbital make-up of the electronic states", "method": {"name": "r²SCAN, with Löwdin's projections of the states", "program": "our DFT code", "known_error": "In our tests on 61 crystals, our DFT code and VASP agreed within 0.05 eV on a centre and 1 point on a share nine times in ten, but another choice of orbitals often changes a share by 10 to 60% of itself, and typically moves a centre by 0.1 eV, or by 0.3 for an early metal's d and 0.7 for a metal's p."}, "notes": ["Our DFT code projects the states on free atoms' orbitals, made orthogonal by Löwdin's method, and our own script averages over energy, so counts and shares are approximate.", "A shell's centre is the mean energy of the middle 80% of its filled states, over all its element's atoms, and its marks are the means around their 10% and 90% points. Its count includes its share of the bonds, so a formally empty shell has one too.", "Energies are from the Fermi level, and states are counted down to −12 eV. A shell may have gaps between its marks, so its centre is a mean and needn't be a level. Weight in a distant band can pull a mark far out, and the centre too.", "Densities of states are of both spins, and are converged to about 5%, except beside narrow peaks and in dips. Those at the Fermi level are averaged over about 0.1 eV, so beside a steep edge they take in its tail.", "The rest of the states lies in shells that aren't named, such as most elements' outer s, or in no orbital, as between the atoms. Most metals' empty p shells aren't projected on, so their neighbours' counts and shares take in part of that weight.", "These states are calculated without spin–orbit coupling, which would split Pt 5d.", "The remaining notes are on the crystal's structure and ground state.", "A non-collinear magnetic order, of which none was calculated, may be lower.", "r²SCAN can give a metal moments that are too large, or that the real one lacks, and can choose the wrong order."], "values": {"filled_shells": {"Mn 3d": {"electrons_per_atom": 5.4, "centre_eV": -3.04, "lower_mark_eV": -4.9, "upper_mark_eV": -1.2}, "Pd 4d": {"electrons_per_atom": 9.4, "centre_eV": -2.7, "lower_mark_eV": -4.8, "upper_mark_eV": -0.7}, "Pt 5d": {"electrons_per_atom": 9.1, "centre_eV": -3.08, "lower_mark_eV": -5.3, "upper_mark_eV": -0.7}}, "states_at_the_fermi_level_per_eV_per_atom": 0.81, "mean_states_per_eV_per_atom_in_ranges_from_the_fermi_level": {"−1.5 to 0 eV": 1.32, "−0.3 to 0 eV": 1.06, "0 to 0.3 eV": 0.48, "0 to 1.5 eV": 0.37}, "shares_at_the_fermi_level_percent": {"Pd 4d": 42, "Pt 5d": 34, "Mn 3d": 10, "the rest": 14}, "states_at_the_fermi_level_per_eV_per_atom_of_its_element": {"Mn 3d": 0.27, "Pd 4d": 0.8, "Pt 5d": 0.97}}, "structure": {"cell": {"a": 8.802, "b": 3.854, "c": 6.232, "beta": 98.61}, "sites": [["Mn", "4i", 0.4263, 0, 0.2842], ["Pd", "2a", 0, 0, 0], ["Pd", "4i", 0.2834, 0, 0.8551], ["Pt", "4i", 0.1377, 0, 0.4259]], "relaxed_in": "r²SCAN", "starting_structure": "a calculated one from the Alexandria database"}, "ground_state": {"method": "r²SCAN", "program": "our DFT code", "energy_above_hull_meV_per_atom": 41, "magnetic_order": "antiferromagnetic"}, "notes_on_the_results": {"notes": ["Within 1.5 eV of the Fermi level the density of states, per eV and atom and averaged over about 0.1 eV, is highest (1.71) at −1.35 eV. Within 1.5 eV of the Fermi level it is lowest (0.31) at +1.05 eV."]}, "run_times": {"this_property": ["Our DFT code, r²SCAN single point with density of states (14 atoms, 10×10×10 k-mesh, 19×19×19 k-mesh for the density of states, spin-polarised): 20 min on 16 vCPUs (Intel Xeon)."]}}